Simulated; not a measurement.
{"formula": "SrMgAu4Sn2", "space_group": "R-3m", "property": "band gap", "method": {"name": "HSE06, without phonons or spin–orbit coupling", "program": "dft", "known_error": "In our tests HSE06 closed several narrow gaps, of up to 0.3 eV, and an optical one of 0.75 eV. A zero can also be false where the real crystal has a lower symmetry."}, "values": {"band_gap_eV": 0.0, "band_gap_with_spin_orbit_eV": null}, "structure": {"cell": {"a": 4.726, "c": 27.852}, "sites": [["Sr", "3a", 0, 0, 0], ["Mg", "3b", 0, 0, 0.5], ["Au", "6c", 0, 0, 0.1446], ["Au", "6c", 0, 0, 0.4003], ["Sn", "6c", 0, 0, 0.2467]], "relaxed_in": "r²SCAN", "starting_structure": "a calculated one from the Alexandria database"}, "ground_state": {"method": "r²SCAN", "program": "dft", "energy_above_hull_meV_per_atom": 66, "band_gap_eV": 0.0, "band_gap_with_spin_orbit_eV": 0.0, "magnetic_order": "none"}, "notes_on_the_results": {"notes": ["HSE06 with spin–orbit coupling wasn't run, since so plain a metal would have no gap with it either."]}, "run_times": {"this_property": ["HSE06 single point with band energies (8 atoms, 100 k-points, bands at 7 k-points): 35 s on 16 vCPUs (AMD EPYC)."]}}